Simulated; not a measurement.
{"formula": "Mn2CoRu", "space_group": "P4/mmm", "property": "orbital make-up of the electronic states", "method": {"name": "r²SCAN, with Löwdin's projections of the states", "program": "our DFT code", "known_error": "In our tests on 61 crystals, our DFT code and VASP agreed within 0.05 eV on a centre and 1 point on a share nine times in ten, but another choice of orbitals often changes a share by 10 to 60% of itself, and typically moves a centre by 0.1 eV, or by 0.3 for an early metal's d and 0.7 for a metal's p."}, "notes": ["Our DFT code projects the states on free atoms' orbitals, made orthogonal by Löwdin's method, and our own script averages over energy, so counts and shares are approximate.", "A shell's centre is the mean energy of the middle 80% of its filled states, over all its element's atoms, and its marks are the means around their 10% and 90% points. Its count includes its share of the bonds, so a formally empty shell has one too.", "Energies are from the Fermi level, and states are counted down to −12 eV. A shell may have gaps between its marks, so its centre is a mean and needn't be a level. Weight in a distant band can pull a mark far out, and the centre too.", "Densities of states are of both spins, and are converged to about 5%, except beside narrow peaks and in dips. Those at the Fermi level are averaged over about 0.1 eV, so beside a steep edge they take in its tail.", "The rest of the states lies in shells that aren't named, such as most elements' outer s, or in no orbital, as between the atoms. Most metals' empty p shells aren't projected on, so their neighbours' counts and shares take in part of that weight.", "The remaining notes are on the crystal's structure and ground state.", "r²SCAN puts the magnetic metals Cr, Fe and Co too low in energy beside many of their compounds, so one that has been made can seem unstable, most of all where that element is among its competing phases.", "r²SCAN can give a metal moments that are too large, or that the real one lacks, and can choose the wrong order.", "r²SCAN's large moments on Mn made several metals' volumes over 5% too large in our tests."], "structure": {"cell": {"a": 2.89, "c": 6.001}, "sites": [["Mn", "2g", 0, 0, 0.2341], ["Co", "1c", 0.5, 0.5, 0], ["Ru", "1d", 0.5, 0.5, 0.5]], "relaxed_in": "r²SCAN", "starting_structure": "a calculated one from the Alexandria database"}, "values": {"filled_shells": {"Mn 3d": {"electrons_per_atom": 5.7, "centre_eV": -2.47, "lower_mark_eV": -4.5, "upper_mark_eV": -0.8}, "Co 3d": {"electrons_per_atom": 7.9, "centre_eV": -1.95, "lower_mark_eV": -4.0, "upper_mark_eV": -0.8}, "Ru 4d": {"electrons_per_atom": 7.4, "centre_eV": -2.85, "lower_mark_eV": -4.8, "upper_mark_eV": -0.8}}, "states_at_the_fermi_level_per_eV_per_atom": 0.58, "mean_states_per_eV_per_atom_in_ranges_from_the_fermi_level": {"−1.5 to 0 eV": 1.54, "−0.3 to 0 eV": 0.57, "0 to 0.3 eV": 0.55, "0 to 1.5 eV": 0.53}, "shares_at_the_fermi_level_percent": {"Ru 4d": 40, "Mn 3d": 32, "Co 3d": 10, "the rest": 18}, "states_at_the_fermi_level_per_eV_per_atom_of_its_element": {"Mn 3d": 0.37, "Co 3d": 0.23, "Ru 4d": 0.94}}, "ground_state": {"method": "r²SCAN", "program": "our DFT code", "energy_above_hull_meV_per_atom": 34, "magnetic_order": "ferrimagnetic"}, "notes_on_the_results": {"notes": ["Within 1.5 eV of the Fermi level the density of states, per eV and atom and averaged over about 0.1 eV, is highest (2.77) at −1.20 eV. It stays above half of that from −1.98 to −0.63 eV, which reaches beyond those 1.5 eV. Within 1.5 eV of the Fermi level it is lowest (0.35) at +1.15 eV."]}, "run_times": {"this_property": ["Our DFT code, r²SCAN single point with density of states (4 atoms, 864 k-points, 5,819-point k-mesh for the density of states, spin-polarised): 49 s on 4 vCPUs (AMD EPYC)."]}}